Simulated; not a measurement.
{"formula": "Ra3NpO6", "space_group": "C2/m", "property": "magnetic ordering temperature, exchange couplings and magnons", "method": {"name": "r²SCAN+U (U = 1 eV on Np) fit to collinear orders' energies, with a classical Monte Carlo", "program": "The DFT code and UppASD 6.0.2", "known_error": "Our tests had too few crystals with such spins to give its error."}, "notes": ["The couplings are from the energies of collinear orders, with the relaxed crystal held. 18 runs were made, in cells of up to 40 atoms. The k-meshes have 12 to 24 points.", "The Curie–Weiss temperature is much rougher than an ordering temperature, and can have the wrong sign where couplings compete.", "With the same couplings, quantum spins S would have mean-field and Curie–Weiss temperatures (S + 1)/S times as large as these classical ones.", "With a U the couplings and magnons may still be too strong. Classical spins order too low, which can hide that in the temperature.", "The remaining notes are on the crystal's structure and ground state.", "Nearly all the compounds of Ra from which the hull is built are copies of like elements' compounds, so a missing competing phase is likelier than usual.", "The ground state's moments on neptunium are the spins alone, without the orbital moments that spin–orbit coupling brings. The real moments on neptunium, and their order, may be quite different, or they may vanish.", "With spin–orbit coupling a gap in r²SCAN+U is usually too narrow, so it needn't be nearer the real one than the gap without.", "r²SCAN+U can choose the wrong magnetic order, or give one to a crystal that really has none."], "caution": "Some of these results are doubtful; see the notes after them.", "structure": {"cell": {"a": 11.099, "b": 6.422, "c": 6.614, "beta": 123.91}, "sites": [["Ra", "2a", 0, 0, 0], ["Ra", "4i", 0.245, 0, 0.7282], ["Np", "2d", 0, 0.5, 0.5], ["O", "4i", 0.2913, 0, 0.1875], ["O", "8j", 0.0634, 0.2735, 0.3517]], "relaxed_in": "r²SCAN+U (U = 1 eV on Np)", "starting_structure": "a guess, made by putting other elements into another crystal's structure, with its cell estimated from like compounds, by learned potentials and a fit to DFT's volumes"}, "values": {"neel_temperature_K": null}, "ground_state": {"method": "r²SCAN+U", "program": "dft", "energy_above_hull_meV_per_atom": 0, "magnetic_order": "antiferromagnetic"}, "notes_on_the_results": {"notes": ["Because of the f moments of Np, none of the figures below is given as a value.", "They are fitted to E = −Σ J e·e over pairs of unit vectors, so a positive J favours parallel spins. There are 6 couplings, out to 9.2 Å, which take in those of longer bonds. The fit misses the energies by 0.00 meV per spin, where those energies span 0.72 meV per spin. The spins are Np 1.0 μB, by the orders' net moments. Spin–orbit coupling is left out, and the functional describes the f moments of Np badly, so what follows may be far from the truth.", "The chief couplings in meV, each with the first atom's number of such neighbours and how their spins lie: Np–Np +0.01 (6 at 6.42 Å, parallel), +0.01 (2 at 6.62 Å, opposed), 0.00 (4 at 6.62 Å, opposed), −0.12 (4 at 9.22 Å, opposed), −0.10 (2 at 9.22 Å, opposed).", "All of one atom's couplings add up to: Np +0.71 meV. In such a sum each counts as positive where it favours this order. In the model, parallel spins lie 0.67 meV per spin above this order, with the structure held.", "In the model this order is stable against every small turn, so no spiral, canting or other order lies lower.", "In a classical Monte Carlo (UppASD) it orders at 2.1 K, against 2.8 K in mean field. The order's stiffness depends on distant couplings, which stand in for all longer ones, so the Monte Carlo's figure is rough. The Curie–Weiss temperature is −2.4 K for these classical spins.", "Magnons, by UppASD's linear spin-wave theory without anisotropy: their band is 1.5 meV wide, and long waves travel at 1.1 km/s. But the long waves depend too much on distant couplings for that to be given as a value."]}, "run_times": {"this_property": ["r²SCAN+U single point, 6 runs (20 atoms, 24 k-points, spin-polarised): 56 to 82 s each on 4 vCPUs (Intel Xeon), summing to 6.9 min.", "r²SCAN+U single point, 12 runs (spin-polarised): from 33 s (20 atoms, 24 k-points) to 2.1 min (40 atoms, 12 k-points) on 16 vCPUs (Intel Xeon), summing to 13 min.", "UppASD, classical Heisenberg Monte Carlo temperature scan with the model's ground state and spin waves (2 spins and 18 couplings per cell, supercells of some thousands of spins): 22 s on 16 vCPUs (AMD EPYC).", "Together these used 3.9 vCPU-hours."]}}